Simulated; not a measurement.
{"formula": "AgBiOS", "space_group": "P4/nmm", "property": "electronic permittivity and Born charges", "method": {"name": "HSE06 perturbation theory, with the ions held, on the structure from r²SCAN", "program": "dft", "known_error": "In our tests of HSE06 on 19 crystals without moments, the electronic permittivity was typically 2% from the measured one, and at worst 35% too low."}, "notes": ["Those differ slightly, which adds to the error of any difference between the runs, and can by itself fail a check.", "The indices and the reflectance, at normal incidence, hold well below the gap and above the vibrations, and the polarisability is by Clausius and Mossotti's relation. A single permittivity is a mean over directions, and the single index and the reflectance follow from the mean electronic permittivity. The principal indices are listed lowest first, and the birefringence is their spread.", "Tensors have x along a and y in the plane of a and b, and a Born tensor is that of the atom at its site's listed position, with a row for each direction of the field.", "The values leave out spin–orbit coupling.", "The remaining notes are on the crystal's structure and ground state.", "r²SCAN puts Cu's and Ag's filled d levels too high, so such a compound's gap is typically 0.6 to 1.1 eV too narrow, and can close.", "With spin–orbit coupling a gap in r²SCAN is usually too narrow, so it needn't be nearer the real one than the gap without."], "caution": "Some of these results are doubtful; see the notes after them.", "structure": {"origin_choice": 2, "cell": {"a": 3.941, "c": 9.201}, "sites": [["Ag", "2a", 0.75, 0.25, 0], ["Bi", "2c", 0.25, 0.25, 0.3648], ["O", "2b", 0.75, 0.25, 0.5], ["S", "2c", 0.25, 0.25, 0.8015]], "relaxed_in": "r²SCAN", "starting_structure": "a calculated one, made by putting other elements into a structure from the Materials Project or the Crystallography Open Database and relaxing it with the learned potential PET-OMat"}, "values": {"electronic_permittivity": 8.87, "refractive_index": 2.98, "principal_refractive_indices": [2.887, 3.024, 3.024], "birefringence": 0.137, "reflectance_below_the_gap": 0.247, "electronic_polarisability_Å3_per_formula_unit": 12.4, "electronic_permittivity_tensor": [[9.14, 0, 0], [0, 9.14, 0], [0, 0, 8.33]], "born_charges_e": [{"site": "Ag", "mean": 1.24, "tensor": [[1.18, 0, 0], [0, 1.18, 0], [0, 0, 1.34]]}, {"site": "Bi", "mean": 5.74, "tensor": [[6.04, 0, 0], [0, 6.04, 0], [0, 0, 5.15]]}, {"site": "O", "mean": -3.82, "tensor": [[-3.89, 0, 0], [0, -3.89, 0], [0, 0, -3.67]]}, {"site": "S", "mean": -3.16, "tensor": [[-3.33, 0, 0], [0, -3.33, 0], [0, 0, -2.82]]}]}, "ground_state": {"method": "r²SCAN", "program": "dft", "energy_above_hull_meV_per_atom": 11, "magnetic_order": "none"}, "notes_on_the_results": {"notes": ["The field's k-mesh was a little too coarse. So HSE06's response is corrected by two thirds of the change that r²SCAN shows from that mesh to a converged one, since HSE06's electronic permittivity changed by about that share in our tests. Uncorrected, the mean electronic permittivity is 8.63.", "Where the gap without exact exchange is narrow or closed, as it is here, HSE06's electronic permittivity can be far off. In our test on PbS, as HSE06 relaxed it, it was 24% too low.", "The structure's stability wasn't tested in HSE06. In r²SCAN a vibration at Γ is imaginary, at 32i cm⁻¹.", "The remaining notes are on the crystal's structure and ground state.", "The crystal lies 11 meV per atom above another structure of this formula, one from our own calculations in space group Pcca."]}, "run_times": {"this_property": ["HSE06 single point (8 atoms, 64 k-points): 14 s on 16 vCPUs (AMD EPYC).", "HSE06 DFPT permittivity and Born charges with their ground state (8 atoms, 64 k-points): 4.6 min on 16 vCPUs (AMD EPYC).", "r²SCAN DFPT permittivity and Born charges with their ground state (8 atoms, 64 k-points): 69 s on 4 vCPUs (AMD EPYC).", "r²SCAN DFPT permittivity and Born charges with their ground state (8 atoms, 192 k-points, further k-points of its own for the field's response): 20 s on 16 vCPUs (AMD EPYC).", "Together these used 88 vCPU-minutes."]}}